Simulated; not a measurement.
{"formula": "Sb3TeSe6", "space_group": "P2_1/m", "property": "electric field gradients and quadrupole couplings", "method": {"name": "r²SCAN+rVV10", "program": "dft", "known_error": "In our tests on 74 crystals, 83 quadrupole couplings of various elements lay typically 10% from the measured ones, and within 25% four times in five, though small ones can be far off."}, "notes": ["The gradients are for atoms at rest. Vzz is the tensor's principal value of largest size. A coupling is the size of eQVzz/h, for the isotope's tabulated quadrupole moment Q (Stone, IAEA, INDC(NDS)-0833, 2021). A site's number counts its element's sites in the structure's order.", "Spin–orbit coupling is left out, which can move the gradients at and beside Sb and Te. In our tests it moved some heavy elements' by next to nothing, and Bi's in Bi₂Se₃ by over half."], "caution": "Some of these results are doubtful; see the notes after them.", "structure": {"cell": {"a": 11.933, "b": 4.264, "c": 12.201, "beta": 108.36}, "sites": [["Sb", "2e", 0.0663, 0.25, 0.3446], ["Sb", "2e", 0.4232, 0.25, 0.8642], ["Sb", "2e", 0.6445, 0.25, 0.5611], ["Te", "2e", 0.8483, 0.25, 0.0389], ["Se", "2e", 0.0276, 0.25, 0.8758], ["Se", "2e", 0.2492, 0.25, 0.2729], ["Se", "2e", 0.403, 0.25, 0.0721], ["Se", "2e", 0.4296, 0.25, 0.6033], ["Se", "2e", 0.753, 0.25, 0.2009], ["Se", "2e", 0.8698, 0.25, 0.51]], "relaxed_in": "r²SCAN+rVV10", "starting_structure": "a calculated one from the Alexandria database"}, "values": {"sites": {"Sb1": {"Vzz_1e21_V_per_m2": -18.6, "asymmetry": 0.11, "Vzz_axis": "at 39° to its shortest bond (to Se)", "isotope": "121Sb", "quadrupole_coupling_size_MHz": 244, "highest_NQR_line_MHz": 72.9}, "Sb2": {"Vzz_1e21_V_per_m2": -12.6, "asymmetry": 0.03, "Vzz_axis": "along c (towards a neighbouring Se)", "isotope": "121Sb", "quadrupole_coupling_size_MHz": 166, "highest_NQR_line_MHz": 49.8}, "Sb3": {"Vzz_1e21_V_per_m2": -3.18, "asymmetry": 0.25, "Vzz_axis": "along a", "isotope": "121Sb", "quadrupole_coupling_size_MHz": 41.8, "highest_NQR_line_MHz": 12.4}, "Te": {"Vzz_1e21_V_per_m2": -53.8, "asymmetry": 0.05}, "Se1": {"Vzz_1e21_V_per_m2": -37.7, "asymmetry": 0.98}, "Se2": {"Vzz_1e21_V_per_m2": 16.9, "asymmetry": 0.15}, "Se3": {"Vzz_1e21_V_per_m2": 11.7, "asymmetry": 0.25}, "Se4": {"Vzz_1e21_V_per_m2": -4.37, "asymmetry": 0.6}, "Se5": {"Vzz_1e21_V_per_m2": 34.2, "asymmetry": 0.21}, "Se6": {"Vzz_1e21_V_per_m2": 19.7, "asymmetry": 0.98}}}, "ground_state": {"method": "r²SCAN+rVV10", "program": "dft", "energy_above_hull_meV_per_atom": 80, "magnetic_order": "none"}, "notes_on_the_results": {"notes": ["By Löwdin's projections, Sb1's p orbital along the axis of Vzz holds 0.96 electrons, and the two across it 0.80 each on average; Sb2's p orbital along the axis of Vzz holds 0.85 electrons, and the two across it 0.80 each on average; Sb3's p orbital along the axis of Vzz holds 0.81 electrons, and the two across it 0.80 each on average. These counts move charge from anions to cations, so they compare only between sites with like neighbours, and to about 0.03 electron. In our tests an imbalance of under 0.2 electron followed the gradient poorly.", "At Te, Se1, Se2, Se3, Se4, Se5 and Se6, a coarser mesh of k-points may change the gradient by up to a quarter, or by 0.04 × 10²¹ V/m² where it is small.", "Where the asymmetry is near 1, Vzz's sign and axis say little.", "The remaining notes are on the crystal's structure and ground state.", "Spin–orbit coupling takes the ground state's density of states at the Fermi level from 0.09 to 0.11 per eV per atom."]}, "run_times": {"this_property": ["r²SCAN+rVV10 single point with electric field gradients, 2 runs (20 atoms): 44 s (144 k-points) and 57 s (360 k-points) on 16 vCPUs (AMD EPYC).", "r²SCAN+rVV10 single point (20 atoms, 144 k-points): 57 s on 16 vCPUs (AMD EPYC).", "Together these used 42 vCPU-minutes."]}}